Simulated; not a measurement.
{"formula": "Ba2ScO3F", "space_group": "I4mm", "property": "Seebeck coefficient against doping and temperature", "of": {"carriers": "electrons"}, "method": {"name": "Boltzmann equation at a constant relaxation time, on r²SCAN's bands with spin–orbit coupling", "program": "The DFT code and BoltzTraP2 26.3.1", "known_error": "In our only tests with gaps over 1 eV in r²SCAN, on three oxides and TiCoSb, whose gaps reach 2.2 eV, it fell short of all 14 measured coefficients, typically by a third."}, "notes": ["BoltzTraP2 interpolated the bands from 120 k-points that symmetry leaves distinct, and misses further points near the edges by about 1 meV.", "Each mass is that of one parabolic band with as many electrons and the same conductivity or Seebeck coefficient.", "The values without an axis are for grains of all orientations side by side.", "While one sign of carrier conducts, the coefficient depends on how the relaxation time changes with energy, and not on its length. The second set of values has scattering in proportion to the density of states, which in doped crystals missed measurements by more, nearly always falling short, and sometimes had the wrong sign.", "Doping only moves the Fermi level in the static crystal's bands, which is crude at 10²¹ per cm³. Phonon drag and polarons are left out, and whether the crystal can be so doped or so heated isn't calculated.", "The remaining notes are on the crystal's structure and ground state.", "The gap in r²SCAN is typically 20 to 30% too narrow, by our tests."], "caution": "Some of these results are doubtful; see the notes after them.", "values": {"net_doping_per_cm3": [1e+18, 1e+19, 1e+20, 1e+21], "seebeck_coefficient_microvolt_per_K": {"300 K": [-420, -228, -77, null], "600 K": [-510, -314, -136, -50], "900 K": [-566, -369, -183, -81]}, "seebeck_coefficient_with_scattering_by_density_of_states_microvolt_per_K": {"300 K": [-371, -184, -49, null], "600 K": [-460, -265, -95, 35], "900 K": [-510, -313, -129, 18]}, "seebeck_coefficient_by_axis_microvolt_per_K": {"a": {"300 K": [-421, -229, -77, null], "600 K": [-511, -315, -138, -62], "900 K": [-569, -372, -188, -93]}, "c": {"300 K": [-420, -228, -76, null], "600 K": [-508, -312, -132, 0], "900 K": [-557, -359, -171, -26]}}, "conductivity_over_relaxation_time_1e18_per_ohm_m_s": {"300 K": [0.049, 0.49, 4.7, null], "600 K": [0.047, 0.47, 4.5, 29], "900 K": [0.045, 0.44, 4.3, 28]}, "conductivity_over_relaxation_time_by_axis_1e18_per_ohm_m_s": {"a": {"300 K": [0.054, 0.53, 5.1, null], "600 K": [0.052, 0.52, 5.0, 35], "900 K": [0.049, 0.49, 4.7, 34]}, "c": {"300 K": [0.04, 0.4, 3.8, null], "600 K": [0.038, 0.38, 3.6, 16], "900 K": [0.035, 0.35, 3.3, 15]}}, "fermi_level_above_the_conduction_band_bottom_eV": {"300 K": [-0.06, 0.01, 0.13, null], "600 K": [-0.18, -0.05, 0.11, 0.48], "900 K": [-0.32, -0.13, 0.08, 0.45]}, "conductivity_mass_in_electron_masses": {"300 K": [0.57, 0.58, 0.6, null], "600 K": [0.6, 0.6, 0.62, 0.98], "900 K": [0.63, 0.63, 0.66, 1.0]}, "seebeck_mass_in_electron_masses": {"300 K": [0.57, 0.57, 0.57, null], "600 K": [0.57, 0.57, 0.57, 0.85], "900 K": [0.58, 0.58, 0.6, 0.94]}, "highest_power_factor_over_relaxation_time_1e10_W_per_m_K2_s": {"300 K": 3.1, "600 K": 8.4, "900 K": 18}, "doping_at_that_power_factor_per_cm3": {"300 K": 4e+19, "600 K": 1e+20, "900 K": 1e+21}, "seebeck_coefficient_at_that_power_factor_microvolt_per_K": {"300 K": -130, "600 K": -139, "900 K": -81}, "with_a_coefficient_of_at_least_100_microvolt_per_K": {"highest_power_factor_over_relaxation_time_1e10_W_per_m_K2_s": {"900 K": 15}, "doping_at_that_power_factor_per_cm3": {"900 K": 2e+20}, "seebeck_coefficient_at_that_power_factor_microvolt_per_K": {"900 K": -134}}, "gap_of_these_bands_eV": 4.02}, "structure": {"cell": {"a": 4.148, "c": 13.523}, "sites": [["Ba", "2a", 0, 0, 0], ["Ba", "2a", 0, 0, 0.275], ["Sc", "2a", 0, 0, 0.6258], ["O", "2a", 0, 0, 0.4764], ["O", "4b", 0, 0.5, 0.1447], ["F", "2a", 0, 0, 0.8036]], "relaxed_in": "r²SCAN", "starting_structure": "a calculated one from the Materials Project"}, "ground_state": {"method": "r²SCAN", "program": "dft", "energy_above_hull_meV_per_atom": 0, "magnetic_order": "none"}, "notes_on_the_results": {"notes": ["The bands have a gap of 4.02 eV, against a gap of 4.01 eV without spin–orbit coupling.", "Within 0.3 eV of their bottom, the conduction bands have minima at the zone-boundary point k = (0, 0, 1) (one valley). Here k is in the reciprocal axes of the conventional cell. Valleys with a barrier of under 15 meV between them count as one.", "A null Seebeck coefficient at one doping is where the Fermi level would lie over 0.5 eV beyond the gap, which wasn't calculated.", "The highest power factor is sought among the dopings of 10¹⁷ to 10²¹ per cm³ that give the coefficient the carriers' own sign, and leave the Fermi level within 0.5 eV of the gap. At 900 K it is still rising at one of those limits. At 900 K its coefficient is under 100 μV/K in size, so the carriers' own conduction of heat would leave a poor thermoelectric."]}, "run_times": {"this_property": ["r²SCAN+SOC single point with band energies, 2 runs (7 atoms, 72 k-points): 9 s (bands at 48 k-points) and 14 s (bands at 97 k-points) on 16 vCPUs (AMD EPYC).", "r²SCAN+SOC single point with band energies (7 atoms, 72 k-points, bands at 15 k-points): 13 s on 4 vCPUs (AMD EPYC).", "BoltzTraP2, band interpolation and Boltzmann transport (7 atoms, 20 bands, 120 irreducible k-points): 8 s on 4 vCPUs (Intel Xeon).", "BoltzTraP2, band interpolation and search for valleys (7 atoms, 20 bands, 120 irreducible k-points): 3 s on 4 vCPUs (AMD EPYC).", "Together these used 7.7 vCPU-minutes."]}}